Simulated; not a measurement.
{"formula": "CePt", "space_group": "Cmcm", "property": "relaxed structure and ground state", "method": {"name": "LAK", "program": "VASP 6.6.1", "in_general": "The crystal is relaxed with density functional theory in VASP, a plane-wave PAW code, using LAK, a meta-GGA functional, with spin. DFT starts from a learned potential's guess (PET-MAD or PET-OMat) where that lies near the starting structure, and from the starting structure too where the guess goes far. A few collinear magnetic orders are tried wherever a moment survives, and the relaxation keeps the starting symmetry unless such an order lowers it. All this is at 0 K, for perfectly ordered crystals, without zero-point energy, spin–orbit coupling, a Hubbard U or long-range dispersion forces. VASP gives the energies, forces and stresses, and our own optimiser moves the atoms and the cell, with the stress corrected for the finite cutoff."}, "notes": ["Ce's 4f electrons are in the valence. Functionals often place such levels poorly, and we haven't tested LAK on them."], "caution": "Some of these results are doubtful; see the notes after them.", "values": {"volume_Å3_per_atom": 26.05, "density_g_per_cm3": 10.68, "formation_energy_eV_per_atom": -1.327, "band_gap_eV": 0.0, "magnetic_order": "ferromagnetic", "net_spin_moment_μB_per_formula_unit": 1.43, "largest_atomic_spin_moment_μB": 1.14}, "structure": {"cell": {"a": 3.991, "b": 11.493, "c": 4.544}, "sites": [["Ce", "4c", 0, 0.1367, 0.25], ["Pt", "4c", 0, 0.4053, 0.25]], "relaxed_in": "LAK", "starting_structure": "a measured one from the Crystallography Open Database", "before_relaxation": {"space_group": "Cmcm", "cell": {"a": 3.884, "b": 10.845, "c": 4.516}, "sites": [["Ce", "4c", 0, 0.1362, 0.25], ["Pt", "4c", 0, 0.414, 0.25]]}}, "measured": ["Measured at an unlisted temperature: a = 3.884 Å, b = 10.845 Å and c = 4.516 Å (Blanco et al., Journal of Magnetism and Magnetic Materials 108, 51, 1992; COD 1539783). The relaxed volume is 9.6% larger. In the measured cell, the relaxed fractional coordinates put every atom within 0.10 Å of its measured place."], "notes_on_the_results": {"notes": ["Relaxed CePt: space group Cmcm, 4 atoms in the primitive cell, 26.05 Å³ per atom, 10.68 g/cm³", "Neighbours: Ce has 7 Pt (4 at 3.06, 1 at 3.09 and 2 at 3.33 Å) and 8 Ce (2 at 3.88 and 6 at 3.99 Å). Pt has 7 Ce (4 at 3.06, 1 at 3.09 and 2 at 3.33 Å) and 2 Pt at 3.15 Å.", "Formation energy: −1.327 eV per atom, from fcc Ce (space group Fm-3m, antiferromagnetic in LAK) and fcc Pt (space group Fm-3m, ferromagnetic in LAK, unlike the real metal).", "Magnetism: undecided, since the states that were compared may fill their orbitals differently. The results here are for the one that ends lowest, which is ferromagnetic, with a net moment of 1.43 μB per formula unit (μ₀M = 0.321 T). The moments within atomic spheres, whose radii are about 0.4 of each atom's shortest bond and so grow with it, are Ce 1.14, Pt −0.07 μB.", "This is the lowest state, but for one that is told of below, found from ten collinear starts. On the structure relaxed from parallel spins, rougher runs with fewer k-points give the states these energies in meV per Ce, by the share of Ce–Ce pairs that are opposed: half at 3.87 Å, 1/3 at 3.99 Å and half at 6.06 Å, −61; all at 3.87 Å, 2/3 at 3.99 Å and none at 6.06 Å, −60; all at 3.87 Å, none at 3.99 Å and half at 6.06 Å, −59; half at 3.87 Å, 2/3 at 3.99 Å and 1/4 at 6.06 Å, −59; parallel, 0. With each relaxed and with the full k-points, the best other state lies 133 meV per Ce higher. The list leaves out further states, from −59 up.", "The rougher runs and the final ones disagree by far more than their k-points explain, so they probably reached different fillings of the orbitals. So the differences from parallel spins in the list aren't couplings of the spins and aren't counted as such, and the order is in doubt.", "An earlier run with moments ended about 100 meV per atom below this state, in a state of the electrons that the final runs didn't find again. So the energy here is probably too high by about that, and the differences between the orders are in doubt and aren't counted as couplings.", "Band gap (LAK): none, so it is a metal. The density of states at the Fermi level, averaged over about 0.1 eV, is 0.79 per eV per atom. Its spin polarisation is 30%, in favour of the majority spin."], "on_the_method": {"caveats": ["The rougher runs and the final ones disagree by far more than their k-points explain, so they probably reached different fillings of the orbitals. So the differences from parallel spins in the list aren't couplings of the spins and aren't counted as such, and the order is in doubt.", "An earlier run with moments ended about 100 meV per atom below this state, in a state of the electrons that the final runs didn't find again. So the energy here is probably too high by about that, and the differences between the orders are in doubt and aren't counted as couplings."]}}, "run_times": {"this_calculation": ["VASP, LAK single point, 9 runs (light settings): from 1.8 min (4 atoms, 216 k-points) to 11 min (8 atoms, 120 k-points, spin-polarised) on 4 vCPUs (Intel Xeon), summing to 48 min.", "VASP, LAK single point, 9 runs (spin-polarised): from 11 min (8 atoms, 120 k-points, light settings) to 31 min (8 atoms, 135 k-points, light settings) on 16 vCPUs, summing to 3.2 h.", "The learned potential PET-OMat, finite-difference Hessian to precondition DFT's relaxation, 8 runs: from 7 s to 15 s (both of those: 8 atoms) on 4 vCPUs, summing to 90 s.", "VASP, LAK relaxation, 9 runs (spin-polarised): from 3.1 min (4 atoms, 200 k-points, 5 steps) to 89 min (4 atoms, 1,050 k-points, 5 steps) on 16 vCPUs, summing to 6.5 h.", "VASP, LAK relaxation (8 atoms, 576 k-points, spin-polarised, 4 steps): 47 min on 32 vCPUs (AMD EPYC).", "VASP, LAK single point with band energies (4 atoms, 1,050 k-points, bands at 214 k-points, spin-polarised): 13 min on 16 vCPUs (AMD EPYC).", "Together these used 187 vCPU-hours."]}}